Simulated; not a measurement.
{"material": "amorphous SiO₂/largely crystalline HfO₂ with an oxide layer of 50% Ca and 50% La", "family": "dipole layers between amorphous silica and largely crystalline hafnia", "design": {"dopant": "Ca", "codopant": "La", "share": 50}, "added_cations_1e14_per_cm2": {"Ca": 3.63, "La": 3.63}, "method": "Learned potentials made this structure. NEP89 quenched the two films, and PET-MAD relaxed them, and then, with every mass set to 25 u, melted the middle of the stack at 5000 K, held it at 3200 K for 4.5 ps, cooled it to 1400 K in 9 ps and then to 100 K, and relaxed it. r²SCAN at 500 eV (PAW, Γ point, dipole correction) then relaxed it for up to 12 steps, towards 0.12 eV/Å. Atoms tagged 0 stayed where the potentials put them, and those tagged 2 moved as one body. The undoped stacks' and crystalline oxides' values were calculated beforehand in the DFT code, with the same PAW files. A threshold shift is the vacuum step of a blank, which is the same stack with a layer of HfO₂, less this stack's.", "check_against_measurements": "This method missed its check: for six elements, differences between mean shifts were 0.32 V off, where 0.25 was allowed and predicting no change gives 0.44. That supports a large change's direction, and not its size. The other quantities are unchecked. No measured shift was compared for Ca.", "limits": "There is no silicon channel, gate metal or fixed charge, and the layer was put at the interface by hand. The potentials have no explicit long-range electrostatics. PET-MAD's energies favour large dipoles more than r²SCAN's do, so it probably exaggerates differences between layers. The slab's free faces can set its gap. The melt's height is fixed by an assumed volume for each oxide, which the added thickness mostly repeats.", "note": "This is one small glass. Its step scatters from glass to glass by 0.6 to 1.2 V, depending on the layer, so only the mean of many is a prediction. A state's shares are as the DFT code divides it among the atoms, and another division would give other shares.", "zero_of_the_shifts": "The blank only adds HfO₂ to HfO₂, which should shift nothing, yet its vacuum step lies 0.26 ± 0.05 V from that of the stack with no layer, for an unknown cause. So the zero of these shifts is unsure by about that much, and those from the blank were mostly more negative than the measured ones.", "threshold_shift_of_all_cells_V": {"mean": -0.722, "standard_error": 0.076, "cells": 127, "mean_from_the_stack_with_no_layer": -0.454}, "r2SCAN": {"vacuum_step_hafnia_less_silica_eV": -0.638, "slab_gap_eV": 4.029, "highest_filled_state_shares": {"O": 0.94, "Si": 0.0, "Hf": 0.02, "Ca": 0.01, "La": 0.03}, "lowest_empty_state_shares": {"O": 0.45, "Si": 0.01, "Hf": 0.53, "Ca": 0.01, "La": 0.01}, "threshold_shift_V": -0.98, "largest_force_left_eV_per_angstrom": 0.159, "dopants": {"Ca": {"effective_coordination_number": 4.84, "oxygen_bond_angstrom": 2.341, "share_of_its_oxygens_on_Si": 0.62, "share_of_its_oxygens_on_Hf": 0.48}, "La": {"effective_coordination_number": 6.03, "oxygen_bond_angstrom": 2.442, "share_of_its_oxygens_on_Si": 0.39, "share_of_its_oxygens_on_Hf": 0.67}}, "Si_O_Si_bridges": 42, "oxygens_on_one_Si": 12, "O_O_bonds": 0}, "structure_from_the_learned_potentials": {"cell_angstrom": [10.5, 10.5, 29.0], "elements": "O O O O Si O Si O O O O O Si O O Si Si Si O Si Si O O O Si O Si O O Si O O O Si O O O O O Si Si O O Si O O O O O Si Si O O O O O O Si Si O Si O O O Si Si O O Si O O Si O O Hf Hf O O O O O O O O O Hf Hf O Hf O Hf Hf Hf Hf O O Hf O Hf O O O O O O O O Hf Hf O Hf Hf Hf O O O Hf O O O O O O Hf O Hf O O O O O O Hf Hf O O O Hf O O O O Hf Hf O Ca La O O O La Ca O La O O O Ca O Ca La O", "tags": "101100001101111010111001000011101101111100010001011101000000111001010010112112121122211212111222212212111212222211222221211211111212212111122212111111111111111111", "positions_angstrom": [[2.044, 6.71, 10.231], [8.443, 6.073, 7.883], [8.739, 5.4, 12.701], [2.75, 9.052, 9.251], [9.724, 2.888, 8.364], [2.887, 0.908, 8.068], [4.263, 3.494, 7.036], [10.034, 6.24, 5.873], [0.543, 7.528, 12.389], [6.556, 6.765, 12.244], [4.219, 4.968, 6.369], [9.895, 6.562, 10.255], [5.364, 3.436, 11.323], [0.216, 9.643, 10.253], [1.836, 1.047, 10.332], [7.697, 0.242, 5.894], [4.144, 6.916, 14.325], [8.454, 5.959, 6.249], [4.357, 0.274, 10.25], [5.132, 6.367, 11.58], [7.718, 6.486, 13.421], [3.634, 6.554, 8.231], [2.22, 6.694, 6.067], [7.38, 5.794, 14.812], [1.938, 1.7, 6.982], [7.77, 4.581, 5.659], [6.352, 8.117, 6.153], [4.83, 7.526, 6.009], [8.89, 2.842, 12.258], [5.857, 0.553, 10.779], [0.31, 2.386, 14.063], [3.028, 2.708, 6.28], [8.88, 8.695, 8.934], [8.994, 5.548, 9.352], [8.655, 2.882, 7.176], [9.693, 1.748, 9.619], [7.958, 4.725, 10.345], [8.517, 7.824, 13.732], [5.119, 4.98, 10.683], [0.238, 0.81, 10.461], [7.491, 9.409, 8.537], [9.236, 10.458, 5.45], [0.541, 7.594, 7.968], [0.744, 6.419, 11.264], [6.641, 9.567, 5.421], [3.904, 3.24, 8.628], [10.012, 4.357, 8.999], [6.857, 10.076, 9.898], [6.643, 8.289, 7.736], [3.269, 7.52, 9.533], [8.071, 4.168, 11.902], [3.876, 3.087, 11.782], [7.672, 0.173, 7.528], [1.127, 4.922, 11.727], [0.144, 10.117, 7.735], [0.609, 8.67, 5.566], [5.844, 3.1, 6.865], [0.024, 8.908, 8.816], [0.727, 7.261, 6.367], [7.322, 1.73, 5.342], [9.592, 1.726, 13.236], [4.084, 6.18, 12.823], [4.551, 7.497, 10.543], [1.306, 0.767, 5.81], [0.179, 10.134, 6.105], [2.981, 0.196, 9.478], [0.671, 2.4, 7.783], [4.904, 5.972, 15.382], [3.73, 6.478, 6.634], [7.495, 7.1, 5.607], [6.102, 2.176, 10.565], [7.357, 3.101, 6.248], [10.02, 9.225, 19.809], [1.725, 7.309, 17.627], [7.258, 7.221, 23.23], [1.052, 3.89, 19.574], [4.759, 7.559, 17.674], [8.406, 1.971, 23.658], [5.991, 0.163, 12.335], [8.732, 3.722, 21.845], [4.846, 3.504, 17.497], [1.975, 2.15, 16.6], [3.155, 5.467, 23.656], [0.758, 3.718, 21.652], [0.719, 8.97, 23.611], [1.11, 0.506, 19.676], [8.514, 0.012, 19.294], [8.407, 8.969, 23.658], [8.862, 5.39, 18.422], [6.006, 3.723, 21.646], [0.287, 3.056, 16.127], [3.954, 1.946, 16.361], [7.837, 0.831, 16.228], [7.258, 3.721, 23.232], [3.161, 8.974, 23.655], [5.965, 8.972, 23.6], [4.597, 8.973, 22.125], [1.556, 9.93, 18.139], [9.849, 8.971, 22.136], [3.16, 1.971, 23.654], [7.052, 1.044, 18.216], [3.477, 3.721, 21.837], [7.305, 6.689, 18.456], [3.922, 3.378, 14.926], [4.498, 9.022, 20.023], [3.482, 7.222, 21.845], [4.863, 8.375, 14.289], [4.597, 1.973, 22.125], [7.261, 0.22, 23.232], [0.716, 1.972, 23.613], [9.849, 1.972, 22.137], [2.011, 3.72, 23.235], [5.411, 0.176, 19.284], [2.05, 2.152, 19.596], [8.73, 7.224, 21.84], [5.96, 5.472, 23.602], [2.011, 7.221, 23.236], [6.008, 7.22, 21.644], [0.76, 7.224, 21.651], [5.042, 5.526, 19.917], [3.48, 0.224, 21.838], [7.523, 3.949, 18.707], [6.532, 3.858, 12.449], [2.015, 0.22, 23.237], [4.314, 0.357, 17.672], [5.739, 7.412, 19.423], [9.138, 10.145, 17.448], [10.43, 4.017, 17.866], [4.954, 1.984, 20.023], [0.713, 5.475, 23.604], [2.52, 4.915, 19.12], [8.403, 5.474, 23.655], [4.594, 5.47, 22.127], [5.706, 3.735, 19.309], [5.965, 1.974, 23.599], [6.973, 9.246, 19.474], [9.977, 5.366, 20.022], [5.546, 10.339, 14.29], [9.53, 6.8, 17.057], [8.733, 0.221, 21.846], [0.759, 0.22, 21.656], [6.008, 0.22, 21.646], [0.099, 8.455, 17.69], [9.845, 5.474, 22.131], [3.767, 0.365, 14.991], [6.682, 7.444, 16.264], [0.208, 6.874, 14.802], [6.073, 1.607, 15.407], [2.647, 7.079, 14.895], [0.551, 8.836, 15.792], [3.156, 5.571, 17.1], [2.715, 4.275, 9.987], [8.853, 2.529, 16.083], [2.31, 3.661, 13.468], [6.863, 9.627, 15.598], [1.088, 4.692, 15.338], [8.682, 0.677, 14.028], [9.404, 9.185, 12.367], [9.87, 1.564, 19.862], [6.112, 3.975, 15.187], [3.042, 9.061, 16.571], [10.323, 0.806, 12.026]]}, "structure_after_r2SCAN": {"cell_angstrom": [10.5, 10.5, 29.0], "elements": "O O O O Si O Si O O O O O Si O O Si Si Si O Si Si O O O Si O Si O O Si O O O Si O O O O O Si Si O O Si O O O O O Si Si O O O O O O Si Si O Si O O O Si Si O O Si O O Si O O Hf Hf O O O O O O O O O Hf Hf O Hf O Hf Hf Hf Hf O O Hf O Hf O O O O O O O O Hf Hf O Hf Hf Hf O O O Hf O O O O O O Hf O Hf O O O O O O Hf Hf O O O Hf O O O O Hf Hf O Ca La O O O La Ca O La O O O Ca O Ca La O", "tags": "101100001101111010111001000011101101111100010001011101000000111001010010112112121122211212111222212212111212222211222221211211111212212111122212111111111111111111", "positions_angstrom": [[2.0, 6.746, 10.209], [8.443, 6.073, 7.883], [8.611, 5.33, 12.624], [2.687, 9.066, 9.193], [9.724, 2.888, 8.364], [2.887, 0.908, 8.068], [4.263, 3.494, 7.036], [10.034, 6.24, 5.873], [0.55, 7.463, 12.455], [6.471, 6.752, 12.133], [4.219, 4.968, 6.369], [9.871, 6.565, 10.244], [5.208, 3.476, 11.086], [0.228, 9.603, 10.252], [1.759, 1.039, 10.324], [7.697, 0.242, 5.894], [3.979, 6.952, 14.164], [8.454, 5.959, 6.249], [4.29, 0.26, 10.24], [5.045, 6.394, 11.471], [7.633, 6.496, 13.291], [3.634, 6.554, 8.231], [2.22, 6.694, 6.067], [7.235, 5.819, 14.683], [1.938, 1.7, 6.982], [7.77, 4.581, 5.659], [6.352, 8.117, 6.153], [4.83, 7.526, 6.009], [8.616, 2.787, 12.004], [5.805, 0.606, 10.676], [-0.001, 2.544, 13.865], [3.028, 2.708, 6.28], [8.881, 8.7, 8.89], [8.983, 5.56, 9.339], [8.655, 2.882, 7.176], [9.659, 1.722, 9.578], [7.853, 4.76, 10.223], [8.448, 7.808, 13.619], [4.996, 5.049, 10.519], [0.16, 0.748, 10.441], [7.491, 9.409, 8.537], [9.236, 10.458, 5.45], [0.541, 7.594, 7.968], [0.704, 6.438, 11.255], [6.641, 9.567, 5.421], [3.904, 3.24, 8.628], [10.012, 4.357, 8.999], [6.792, 10.1, 9.84], [6.643, 8.289, 7.736], [3.222, 7.551, 9.505], [7.876, 4.182, 11.761], [3.724, 3.113, 11.538], [7.672, 0.173, 7.528], [1.068, 4.91, 11.63], [0.144, 10.117, 7.735], [0.609, 8.67, 5.566], [5.844, 3.1, 6.865], [0.024, 8.908, 8.816], [0.727, 7.261, 6.367], [7.322, 1.73, 5.342], [9.34, 1.796, 13.049], [3.964, 6.205, 12.682], [4.51, 7.585, 10.489], [1.306, 0.767, 5.81], [0.179, 10.134, 6.105], [2.914, 0.196, 9.481], [0.671, 2.4, 7.783], [4.738, 6.022, 15.231], [3.73, 6.478, 6.634], [7.495, 7.1, 5.607], [6.003, 2.219, 10.374], [7.357, 3.101, 6.248], [9.607, 9.32, 19.508], [1.216, 7.363, 17.082], [6.782, 7.316, 22.928], [0.606, 4.041, 19.299], [4.347, 7.695, 17.404], [7.93, 2.067, 23.355], [5.921, 0.317, 12.248], [8.256, 3.818, 21.542], [4.418, 3.561, 17.299], [1.667, 2.061, 16.231], [2.68, 5.563, 23.353], [0.283, 3.814, 21.35], [0.244, 9.066, 23.308], [0.7, 0.607, 19.387], [8.107, 0.121, 19.083], [7.932, 9.065, 23.356], [8.45, 5.487, 18.083], [5.531, 3.819, 21.343], [0.022, 3.086, 15.898], [3.672, 2.008, 16.088], [7.543, 1.001, 16.032], [6.783, 3.817, 22.929], [2.686, 9.07, 23.352], [5.49, 9.068, 23.297], [4.122, 9.069, 21.822], [1.196, 9.957, 17.898], [9.374, 9.067, 21.833], [2.685, 2.067, 23.351], [6.684, 1.172, 18.023], [3.002, 3.817, 21.534], [6.9, 6.78, 18.204], [3.745, 3.449, 14.687], [4.073, 9.127, 19.735], [3.006, 7.317, 21.542], [4.69, 8.421, 14.114], [4.122, 2.069, 21.822], [6.786, 0.315, 22.929], [0.241, 2.068, 23.31], [9.373, 2.068, 21.834], [1.535, 3.815, 22.932], [5.015, 0.267, 19.019], [1.571, 2.278, 19.201], [8.255, 7.32, 21.537], [5.485, 5.568, 23.3], [1.535, 7.317, 22.933], [5.532, 7.315, 21.341], [0.284, 7.32, 21.348], [4.616, 5.608, 19.561], [3.005, 0.32, 21.535], [7.109, 4.055, 18.342], [6.33, 3.894, 12.276], [1.54, 0.316, 22.934], [3.987, 0.404, 17.366], [5.334, 7.52, 19.141], [8.841, 10.368, 17.23], [10.085, 4.188, 17.538], [4.492, 2.067, 19.733], [0.238, 5.571, 23.301], [2.027, 5.15, 18.943], [7.928, 5.57, 23.352], [4.119, 5.566, 21.824], [5.333, 3.808, 19.063], [5.489, 2.07, 23.296], [6.573, 9.328, 19.206], [9.479, 5.449, 19.722], [5.323, 10.391, 14.095], [9.062, 7.004, 16.788], [8.258, 0.317, 21.543], [0.284, 0.316, 21.353], [5.533, 0.316, 21.343], [-0.316, 8.64, 17.346], [9.369, 5.57, 21.828], [3.492, 0.439, 14.666], [6.485, 7.559, 16.011], [0.063, 6.702, 14.783], [5.77, 1.682, 15.228], [2.483, 7.148, 14.726], [0.113, 9.033, 15.388], [2.943, 5.693, 16.957], [2.549, 4.331, 9.825], [8.528, 2.709, 15.835], [2.137, 3.488, 13.238], [6.666, 9.747, 15.403], [1.021, 4.639, 15.174], [8.511, 0.767, 13.953], [9.825, 9.378, 13.256], [9.444, 1.68, 19.607], [5.915, 4.047, 15.018], [2.68, 9.183, 16.236], [10.207, 0.824, 11.994]]}, "run_times": ["melt and quench of 2 cells with the learned potential PET-MAD, 64 runs (162 atoms): 2,109 to 5,651 s each on 4 vCPUs (AMD EPYC, Intel Xeon).", "r²SCAN relaxation, 128 runs (162 atoms): 99 to 1,797 s each on 16 vCPUs (AMD EPYC, Intel Xeon).", "HSE06 single point, 4 runs (162 atoms): 420 to 709 s each on 16 vCPUs (AMD EPYC)."]}